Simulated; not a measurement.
{"formula": "Ta5VMo6", "space_group": "Immm", "property": "plasma frequency and Fermi velocity", "method": {"name": "r²SCAN", "program": "The DFT code and BoltzTraP2 26.3.1", "known_error": "In our tests on 28 metals, its plasma frequencies missed the measured ones by 13% in the median and were mostly too high, most of all in the magnets Fe and FeSn, at 1.7 and 2.6 times the measured."}, "notes": ["BoltzTraP2 interpolated the bands from 9786 irreducible k-points. The sums over the Fermi surface are at 300 K, without spin–orbit coupling. The plasma frequency is Drude's, unscreened. All electrons are taken to have one mean free path λ, which isn't calculated. Correlations that make electrons heavier are left out."], "values": {"plasma_frequency_eV": 7.41, "rms_fermi_velocity_1e5_m_per_s": 7.76, "resistivity_times_mean_free_path_1e-16_ohm_m2": 7.36, "lowest_plasma_frequency_eV": 6.86, "highest_plasma_frequency_eV": 7.82, "resistivity_times_mean_free_path_along_best_axis_1e-16_ohm_m2": 6.65, "resistivity_times_mean_free_path_along_worst_axis_1e-16_ohm_m2": 8.45}, "structure": {"cell": {"a": 4.517, "b": 6.387, "c": 13.534}, "sites": [["Ta", "2a", 0, 0, 0], ["Ta", "4i", 0, 0, 0.3341], ["Ta", "4j", 0.5, 0, 0.1664], ["V", "2d", 0.5, 0, 0.5], ["Mo", "4h", 0, 0.2452, 0.5], ["Mo", "8l", 0, 0.2524, 0.1647]], "relaxed_in": "r²SCAN", "starting_structure": "a calculated one from the Alexandria database"}, "ground_state": {"method": "r²SCAN", "program": "dft", "energy_above_hull_meV_per_atom": 30, "magnetic_order": "none"}, "notes_on_the_results": {"notes": ["The plasma frequency is 7.82 eV along b, 7.51 along c and 6.86 along a, with a root mean square of 7.41. On their own k-mesh, these sums have 0.57 states per eV and atom at the Fermi level.", "The resistivity times λ is 6.65 × 10⁻¹⁶ Ω m² along b, 7.20 along c and 8.45 along a, with a harmonic mean of 7.36."]}, "run_times": {"this_property": ["r²SCAN single point with band energies, 22 runs (12 atoms, 240 k-points): from 12 s (bands at 77 k-points) to 38 s (bands at 1,087 k-points) on 16 vCPUs, summing to 10 min.", "BoltzTraP2, band interpolation and Boltzmann transport, 4 runs (12 atoms): from 13 s (13 bands, 77 irreducible k-points) to 23 s (14 bands, 1,178 irreducible k-points) on 4 vCPUs (AMD EPYC), summing to 72 s.", "BoltzTraP2, band interpolation and Boltzmann transport, 2 runs (12 atoms, 14 bands): 41 s (3,306 irreducible k-points) and 4.8 min (9,786 irreducible k-points) on 32 vCPUs (Intel Xeon).", "Together these used 5.7 vCPU-hours."]}}